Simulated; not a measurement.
{"formula": "CuTaF6", "space_group": "R-3", "property": "Seebeck coefficient against doping and temperature", "of": {"carriers": "holes"}, "method": {"name": "Boltzmann equation at a constant relaxation time, on HSE06's bands with spin–orbit coupling, as our own script fitted them to its levels and r²SCAN's", "program": "The DFT code and BoltzTraP2 26.3.1", "known_error": "In our only tests with gaps over 1 eV in r²SCAN, on three oxides and TiCoSb, whose gaps reach 2.2 eV, it fell short of all 14 measured coefficients, typically by a third."}, "notes": ["BoltzTraP2 interpolated the bands from 87 k-points that symmetry leaves distinct, and misses further points near the edges by about 1 meV.", "Each mass is that of one parabolic band with as many holes and the same conductivity or Seebeck coefficient.", "The values without an axis are for grains of all orientations side by side.", "While one sign of carrier conducts, the coefficient depends on how the relaxation time changes with energy, and not on its length. The second set of values has scattering in proportion to the density of states, which in doped crystals missed measurements by more, nearly always falling short, and sometimes had the wrong sign.", "Doping only moves the Fermi level in the static crystal's bands, which is crude at 10²¹ per cm³. Phonon drag and polarons are left out, and whether the crystal can be so doped or so heated isn't calculated.", "The remaining notes are on the crystal's structure and ground state.", "r²SCAN puts Cu's and Ag's filled d levels too high, so such a compound's gap is typically 1 to 2 eV too narrow, and can close."], "caution": "Some of these results are doubtful; see the notes after them.", "values": {"net_doping_per_cm3": [1e+18, 1e+19, 1e+20, 1e+21], "seebeck_coefficient_microvolt_per_K": {"300 K": [865, 666, 468, 269], "600 K": [896, 697, 498, 299], "900 K": [904, 705, 506, 306]}, "seebeck_coefficient_with_scattering_by_density_of_states_microvolt_per_K": {"300 K": [850, 652, 454, 258], "600 K": [900, 702, 504, 305], "900 K": [912, 713, 515, 315]}, "seebeck_coefficient_by_axis_microvolt_per_K": {"a": {"300 K": [862, 664, 465, 266], "600 K": [894, 696, 497, 298], "900 K": [903, 704, 506, 306]}, "c": {"300 K": [870, 672, 473, 274], "600 K": [898, 699, 501, 301], "900 K": [905, 706, 508, 308]}}, "conductivity_over_relaxation_time_1e18_per_ohm_m_s": {"300 K": [0.0035, 0.035, 0.35, 3.4], "600 K": [0.0023, 0.023, 0.23, 2.3], "900 K": [0.0017, 0.017, 0.17, 1.7]}, "conductivity_over_relaxation_time_by_axis_1e18_per_ohm_m_s": {"a": {"300 K": [0.0033, 0.033, 0.33, 3.2], "600 K": [0.0022, 0.022, 0.22, 2.1], "900 K": [0.0016, 0.016, 0.16, 1.6]}, "c": {"300 K": [0.0038, 0.038, 0.38, 3.7], "600 K": [0.0026, 0.026, 0.26, 2.5], "900 K": [0.0019, 0.019, 0.19, 1.9]}}, "fermi_level_below_the_valence_band_top_eV": {"300 K": [-0.21, -0.15, -0.09, -0.03], "600 K": [-0.47, -0.35, -0.23, -0.11], "900 K": [-0.73, -0.55, -0.37, -0.19]}, "conductivity_mass_in_electron_masses": {"300 K": [8.0, 8.0, 8.1, 8.3], "600 K": [12, 12, 12, 12], "900 K": [16, 16, 16, 17]}, "seebeck_mass_in_electron_masses": {"300 K": [18, 18, 18, 17], "600 K": [11, 11, 11, 11], "900 K": [8.0, 8.0, 7.9, 7.7]}, "highest_power_factor_over_relaxation_time_1e10_W_per_m_K2_s": {"300 K": 25, "600 K": 20, "900 K": 16}, "doping_at_that_power_factor_per_cm3": {"300 K": 1e+21, "600 K": 1e+21, "900 K": 1e+21}, "seebeck_coefficient_at_that_power_factor_microvolt_per_K": {"300 K": 269, "600 K": 299, "900 K": 306}, "gap_of_these_bands_eV": 2.69}, "structure": {"cell": {"a": 5.181, "c": 14.445}, "sites": [["Cu", "3a", 0, 0, 0], ["Ta", "3b", 0, 0, 0.5], ["F", "18f", 0.0219, 0.3772, 0.2438]], "relaxed_in": "r²SCAN", "starting_structure": "a calculated one from the Alexandria database"}, "ground_state": {"method": "r²SCAN", "program": "dft", "energy_above_hull_meV_per_atom": 55, "magnetic_order": "none"}, "notes_on_the_results": {"notes": ["The holes are so heavy that they may hop rather than move in bands, which the calculation assumes.", "The bands are r²SCAN's, corrected by a fit to HSE06's own levels at 51 k-points. Near the edges the fit misses a point that is left out of it by about 1 meV, on average.", "The bands have a gap of 2.69 eV, against a gap of 1.25 eV in r²SCAN with spin–orbit coupling.", "Within 0.3 eV of their top, the valence bands have maxima at the zone-boundary point k = (0.5, 0, 0.5) (one valley), at the zone-boundary point k = (0, 0, 1.5) (one valley), at the zone-boundary point k = (0.5, 0, 0.5) (3 valleys, 0.02 eV lower) and at the zone-boundary point k = (0, 0, 1.5) (one valley, 0.02 eV lower). Here k is in the reciprocal axes of the conventional cell. Valleys with a barrier of under 15 meV between them count as one.", "The highest power factor is sought among the dopings of 10¹⁷ to 10²¹ per cm³ that give the coefficient the carriers' own sign, and leave the Fermi level within 0.5 eV of the gap. At 300, 600 and 900 K it is still rising at one of those limits."]}, "run_times": {"this_property": ["r²SCAN+SOC single point with band energies, 2 runs (8 atoms, 98 k-points): 10 s (bands at 79 k-points) and 12 s (bands at 60 k-points) on 16 vCPUs (Intel Xeon).", "r²SCAN+SOC single point with band energies (8 atoms, 98 k-points, bands at 10 k-points): 19 s on 4 vCPUs (Intel Xeon).", "Gaussian-process model of a hybrid's correction to the bands, 3 runs: 1 s each on 4 vCPUs (AMD EPYC), summing to 3 s.", "HSE06+SOC single point with band energies, 2 runs (8 atoms, 50 k-points, light settings): 45 s (bands at 18 k-points) and 49 s (bands at 23 k-points) on 16 vCPUs (AMD EPYC).", "BoltzTraP2, band interpolation and Boltzmann transport (8 atoms, 8 bands, 87 irreducible k-points): 6 s on 4 vCPUs (AMD EPYC).", "BoltzTraP2, band interpolation and search for valleys (8 atoms, 8 bands, 87 irreducible k-points): 2 s on 4 vCPUs (AMD EPYC).", "Together these used 33 vCPU-minutes."]}}